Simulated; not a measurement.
{"formula": "La2O3", "space_group": "Ia-3", "property": "relaxed structure and ground state", "method": {"name": "r²SCAN", "program": "dft", "in_general": "The crystal is relaxed with density functional theory in a plane-wave PAW code, using r²SCAN, a meta-GGA functional, with spin. DFT starts from a learned potential's guess (PET-MAD or PET-OMat) where that lies near the starting structure, and from the starting structure too where the guess goes far. A few collinear magnetic orders are tried wherever a moment survives, and the relaxation keeps the starting symmetry unless such an order lowers it. All this is at 0 K, for perfectly ordered crystals, without zero-point energy, spin–orbit coupling, a Hubbard U or long-range dispersion forces."}, "values": {"volume_Å3_per_atom": 18.42, "density_g_per_cm3": 5.87, "formation_energy_eV_per_atom": -3.68, "cohesive_energy_eV_per_atom": 6.96, "band_gap_eV": 3.88, "least_direct_gap_eV": 4.05, "magnetic_order": "none"}, "structure": {"cell": {"a": 11.379}, "sites": [["La", "8a", 0, 0, 0], ["La", "24d", 0.2789, 0, 0.25], ["O", "48e", 0.102, 0.1393, 0.6285]], "relaxed_in": "r²SCAN", "starting_structure": "a calculated one from the Materials Project", "before_relaxation": {"space_group": "Ia-3", "cell": {"a": 11.36}, "sites": [["La", "8a", 0, 0, 0], ["La", "24d", 0.2785, 0, 0.25], ["O", "48e", 0.1021, 0.1395, 0.6283]]}}, "measured": ["Measured at an unlisted temperature: a = 11.420 Å (Bommer, Zeitschrift für anorganische und allgemeine Chemie 241, 273, 1939; COD 1537842). Cells that old were often given in kX units, and so may be 0.2% too short. The relaxed volume is 1.1% smaller. Only the cell is compared, since that entry's coordinates are uncertain."], "notes_on_the_results": {"notes": ["Relaxed La₂O₃: space group Ia-3, 40 atoms in the primitive cell, 18.42 Å³ per atom, 5.87 g/cm³", "Neighbours: La1 has 6 O at 2.45 Å [LaO₆ octahedron, angles 78 to 102°]. La2 has 6 O (4 at 2.42 and 2 at 2.50 Å). O has 4 La (2 at 2.42, 1 at 2.45 and 1 at 2.50 Å). The shortest La–La distance is 3.80 Å.", "Formation energy: −3.680 eV per atom, from double hcp La (space group P6_3/mmc) and O₂ molecules.", "Cohesive energy: 6.96 eV per atom, from free atoms. The elements' own are La 3.93, O 2.84. The calculated values leave out spin–orbit coupling, which lowers the cohesive energy of this crystal by 0.03 eV per atom, to 6.93. That estimate has only the changes in the elements' own cohesive energies.", "Magnetism: no moments survive from a start with parallel spins.", "Band gap (r²SCAN): 3.88 eV, indirect, from H to Γ. The least direct gap is 4.05 eV, at Γ."]}, "run_times": {"this_calculation": ["The learned potential PET-MAD, first guess at the structure, which DFT may not use (40 atoms): 15 s on 4 vCPUs (AMD EPYC).", "r²SCAN single point, 2 runs (40 atoms): 11 s (4×4×4 k-mesh) and 12 s (3×3×3 k-mesh, spin-polarised) on 16 vCPUs (AMD EPYC).", "r²SCAN relaxation (40 atoms, 3×3×3 k-mesh, 6 steps): 13 s on 16 vCPUs (AMD EPYC).", "r²SCAN single point with band energies, 3 runs (40 atoms, 3×3×3 k-mesh): from 12 s (bands at 19 k-points) to 20 s (bands at 25 k-points) on 16 vCPUs (AMD EPYC), summing to 47 s.", "Together these used 23 vCPU-minutes."]}}